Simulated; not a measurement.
{"formula": "Ba2Pt3RhO12", "space_group": "R-3m", "property": "magnetic ordering temperature, exchange couplings and magnons", "method": {"name": "r²SCAN linear response, with a classical Monte Carlo", "program": "The DFT code and UppASD 6.0.2"}, "notes": ["These values belong to the calculated collinear order, which may well not be the real one, and another order would have others.", "The spins are turned slightly, with all the electrons free to relax, and the energy is mapped on E = −Σ J e·e over pairs of unit vectors, so a positive J favours parallel spins.", "The Curie–Weiss temperature is much rougher than an ordering temperature, and can have the wrong sign where couplings compete.", "A coupling's neighbours are the number of such pairs that an atom of its first site has, on average.", "An element's sites are numbered as they come in the structure.", "The values leave out spin–orbit coupling.", "The remaining notes are on the crystal's structure and ground state.", "Without a U, r²SCAN can turn an insulating oxide or halide with moments into a metal.", "The magnetic orders were compared without spin–orbit coupling, which is strong on Pt and Rh, and can change which is lowest.", "r²SCAN can give a metal moments that are too large, or that the real one lacks, and can choose the wrong order."], "caution": "Some of these results are doubtful; see the notes after them.", "structure": {"cell": {"a": 7.032, "c": 17.333}, "sites": [["Ba", "6c", 0, 0, 0.3707], ["Pt", "9d", 0.5, 0, 0.5], ["Rh", "3a", 0, 0, 0], ["O", "18h", 0.1391, 0.8609, 0.1967], ["O", "18h", 0.1379, 0.8621, 0.9445]], "relaxed_in": "r²SCAN", "starting_structure": "a calculated one from the Alexandria database"}, "values": {"curie_temperature_K": 188, "mean_field_temperature_K": 309, "curie_weiss_temperature_K": 229, "model_keeps_the_order": true, "magnon_bandwidth_meV": 261, "spin_wave_stiffness_meV_Å2": 186, "exchange_stiffness_pJ_per_m": 1.5, "mean_spins_with_what_they_induce_μB": {"Pt": 1.0, "Rh": 2.01}, "chief_couplings": [{"pair": "Pt–Pt", "distance_Å": 3.52, "neighbours": 4, "J_meV": 15.3}, {"pair": "Pt–Pt", "distance_Å": 6.09, "neighbours": 4, "J_meV": -2.1}, {"pair": "Pt–Pt", "distance_Å": 7.03, "neighbours": 4, "J_meV": 4.0}, {"pair": "Pt–Pt", "distance_Å": 7.03, "neighbours": 2, "J_meV": 0.0}, {"pair": "Pt–Rh", "distance_Å": 3.53, "neighbours": 2, "J_meV": 11.8}, {"pair": "Pt–Rh", "distance_Å": 6.1, "neighbours": 4, "J_meV": -0.9}]}, "ground_state": {"method": "r²SCAN", "program": "dft", "energy_above_hull_meV_per_atom": 65, "magnetic_order": "ferromagnetic"}, "notes_on_the_results": {"notes": ["An oxide or a halide without a gap is often a false metal, whose couplings can be far from the real crystal's.", "In this calculation it is a metal. The moments on O1 (0.21 μB) and O2 (0.24 μB) count as induced, and not as spins. Induced moments are by Hirshfeld's partitioning.", "All of one atom's couplings add up to: Pt +85.9, Rh +54.2 meV. The model fades them out between 12 and 24 Å, and each sum is of the faded ones, though the chief couplings are given whole.", "In the model this order is stable against every small turn, so no spiral, canting or other order lies lower.", "Pairs with the small moments of Pt carry 99% of the couplings. Such moments change their size as they turn, which the model leaves out, so the temperatures are rough.", "The magnons are from linear spin-wave theory without anisotropy. Their stiffness is the geometric mean of three principal values that run from 92 to 270 meV Å². The higher magnons would be broadened by the electrons' spin flips.", "The response is on a k-mesh of 343 points, with a smearing of 0.1 eV.", "A metal's distant couplings converge slowly. In our test on 142 metals of up to 16 atoms, by the force theorem, a k-mesh 1.5 times as fine, with the couplings faded out by 36 Å, changed the mean-field temperature by a median 1%. It changed those stiffnesses and magnon speeds that we would give as values by a median 3%, and one in ten by over 14%, and it reversed the order's stability against small turns in 9 of the metals.", "The remaining notes are on the crystal's structure and ground state.", "The Rh ions lie on a symmetry axis and, by a rough count from the net moment, may have their d level partly filled, and no run started from a Jahn–Teller distortion that alternates from ion to ion. So r²SCAN could have missed a gap that needs such a distortion, or an order of the orbitals or charges.", "Spin–orbit coupling takes the ground state's density of states at the Fermi level from 0.26 to 0.44 per eV per atom."]}, "run_times": {"this_property": ["r²SCAN single point (18 atoms, 4×4×4 k-mesh, spin-polarised, light settings): 12 s on 4 vCPUs (AMD EPYC).", "r²SCAN single point with exchange couplings (18 atoms, 7×7×7 k-mesh, spin-polarised): 10 min on 8 vCPUs (Intel Xeon).", "UppASD, classical Heisenberg Monte Carlo temperature scan with the model's ground state and spin waves (4 spins and 1,852 couplings per cell, supercells of some thousands of spins): 5.9 min on 2 vCPUs (AMD EPYC).", "Together these used 93 vCPU-minutes."]}}